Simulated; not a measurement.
{"material": "amorphous Si₉₄Mg₆ oxynitride with 73% N", "family": "silicate glasses and oxynitrides", "design": {"base": "Si", "second": "Mg", "second_percent": 6, "third": null, "third_percent": 0, "fourth": null, "fourth_percent": 0, "nitrogen": 73}, "nominal_atomic_percent": {"Mg": 2.48, "N": 42.85, "O": 15.85, "Si": 38.82}, "method": "One cell of this glass, which learned potentials quenched from the melt and DFT then relaxed. One cell's values scatter about the glass's. Springs kept the hot anions from pairing. So fast a quench leaves more disorder than a real glass has, and the composition may really crystallise or unmix. VASP then calculated the cells in r²SCAN+rVV10 at one k-point, without spin. A learned potential proposes how the ions follow a strain or a field, and directions in which it slides are pinned. That can leave one cell's modulus a fifth too high. The moduli are Voigt's averages, an upper bound. Neighbours are counted within 1.32 times the cation's usual distance to its three nearest anions, and their means are over the cations. The mean bond length averages each kind of bond's median. The formation energy is from the elements' crystals and molecules, with no correction. The electrons' responses are plain r²SCAN's. The spectrum is of independent electrons on a finer mesh, with the empty bands raised by HSE06's shift. Tauc's line is fitted where α is 30,000 to 200,000 per cm, and no gap is given where it ends well below the cells' lowest transitions. The index is at 633 nm, from ε∞ in a finite field, with that spectrum's dispersion.", "check_against_measurements": {"summary": "Against measurements on dense films and bulk glasses of oxides and oxynitrides, this method's mean error, and its root-mean-square error in a change, were: density 1% low and 5% (45 cases); Young's modulus 18% low and 21% (29 cases); index 1% high and 3% (34 cases); dielectric constant κ 3% low and 37% (76 cases); Tauc gap 13% low and 23% (31 cases, and 1 with no value). Over amorphous materials of all sorts, they were 1% high and 2% for 50 bond lengths, and 1% high and 13% for 53 coordination numbers. No formation energy or thermal conductivity was compared.", "properties": {"density": {"bar": "met", "least_change_taken_as_resolved": "12%"}, "Young's modulus": {"bar": "missed, with an error in a change of 21% (23% among films), against a bar of 11% and 64% for predicting no change", "least_change_taken_as_resolved": "26%"}, "refractive index": {"bar": "missed, with an error in a change of 4.1% among films, against a bar of 3.5% and 19% for predicting no change", "least_change_taken_as_resolved": "7%"}, "dielectric constant κ": {"bar": "missed, with an error in a change of 37% (45% among films), against a bar of 15% and 90% for predicting no change", "least_change_taken_as_resolved": "45%"}, "Tauc gap": {"bar": "missed, with an error in a change of 23%, against a bar of 9% and 39% for predicting no change", "least_change_taken_as_resolved": "26%"}, "mean bond length": {"bar": "missed, with an error in a change of 2.7% among films, against a bar of 2% and 22% for predicting no change", "least_change_taken_as_resolved": "4%"}, "mean coordination number": {"bar": "missed, with an error in a change of 13% (15% among films), against a bar of 10% and 69% for predicting no change", "least_change_taken_as_resolved": "17%"}}}, "atoms_in_the_cell": {"Mg": 2, "N": 44, "O": 16, "Si": 40}, "density_g_per_cm3": 2.74, "youngs_modulus_gpa": 163.43, "mean_coordination": 4.0, "mean_bond_length_angstrom": 1.727, "formation_energy_ev_per_atom": -1.473, "static_dielectric_constant": 6.755, "refractive_index": 1.861, "tauc_gap_ev": 4.428, "bulk_modulus_gpa": 111.291, "shear_modulus_gpa": 65.098, "electronic_dielectric_constant": 3.377, "hse06_gap_between_levels_at_gamma_ev": 3.615, "failures": [], "structure_from_the_learned_potential": {"cubic_cell_side_angstrom": 10.78, "positions_angstrom": {"Mg": [[0.904, 9.806, 6.587], [3.16, 1.326, 4.716]], "N": [[8.641, 2.524, 6.379], [3.848, 8.635, 10.519], [7.452, 6.322, 4.42], [8.499, 4.628, 8.192], [6.975, 4.79, 10.508], [8.058, 2.572, 1.308], [10.407, 8.867, 8.031], [9.418, 9.406, 10.547], [1.365, 4.849, 2.293], [9.559, 0.769, 8.456], [4.964, 4.884, 3.765], [1.895, 4.916, 10.303], [1.842, 2.509, 0.893], [6.87, 4.216, 5.952], [5.165, 0.089, 7.386], [5.504, 2.237, 2.616], [9.267, 4.775, 1.712], [10.042, 6.512, 3.346], [10.562, 9.134, 2.39], [7.045, 0.22, 2.744], [4.904, 6.135, 5.925], [10.541, 2.154, 2.843], [8.398, 3.762, 3.804], [2.583, 9.769, 8.048], [10.42, 0.571, 5.713], [8.406, 7.159, 9.323], [2.879, 2.987, 3.343], [2.386, 6.931, 8.943], [0.204, 6.927, 0.6], [1.475, 0.665, 3.642], [0.469, 3.047, 8.209], [0.807, 3.267, 5.021], [3.987, 7.722, 3.954], [2.952, 1.78, 9.012], [6.284, 1.798, 5.111], [6.687, 8.246, 6.465], [4.475, 10.658, 4.077], [2.707, 1.508, 6.605], [2.576, 9.323, 2.364], [10.691, 5.974, 8.683], [4.129, 4.179, 1.16], [7.602, 0.101, 6.69], [6.865, 8.633, 0.538], [9.67, 3.392, 10.088]], "O": [[6.479, 2.471, 7.891], [2.451, 5.492, 4.717], [4.498, 5.123, 9.509], [0.763, 8.858, 4.578], [6.311, 6.062, 8.104], [3.021, 0.27, 0.423], [4.644, 8.006, 8.046], [5.261, 6.532, 0.852], [8.862, 8.602, 4.622], [5.117, 9.167, 1.95], [1.216, 9.224, 0.053], [9.096, 6.976, 6.612], [7.145, 9.484, 8.89], [6.297, 0.557, 0.434], [2.775, 4.268, 7.716], [0.558, 0.859, 10.095]], "Si": [[8.372, 3.924, 0.32], [9.697, 7.303, 8.105], [10.638, 8.644, 0.76], [5.562, 7.097, 7.103], [4.027, 9.201, 3.348], [8.631, 5.47, 3.494], [6.582, 9.728, 7.383], [6.078, 5.304, 5.004], [7.937, 8.641, 10.009], [10.161, 4.355, 8.659], [10.18, 8.192, 3.786], [5.206, 8.092, 0.607], [6.511, 10.039, 1.448], [3.267, 8.413, 8.813], [1.766, 4.195, 4.029], [7.518, 5.72, 9.081], [7.599, 2.961, 5.077], [4.457, 3.585, 2.761], [6.731, 1.603, 1.638], [2.353, 4.169, 0.973], [3.445, 0.462, 7.784], [2.167, 2.714, 7.718], [6.293, 1.239, 6.785], [1.488, 2.031, 2.501], [7.592, 3.538, 7.31], [10.401, 2.009, 9.294], [7.985, 7.583, 5.548], [9.115, 0.909, 6.737], [3.904, 6.216, 4.509], [2.702, 9.5, 0.687], [2.179, 1.391, 10.433], [5.775, 0.87, 3.775], [10.766, 5.788, 1.907], [1.195, 9.8, 3.214], [9.229, 3.095, 2.471], [5.231, 5.059, 0.164], [1.043, 6.362, 9.921], [0.232, 1.731, 4.628], [10.133, 10.096, 9.132], [2.987, 5.267, 8.975]]}}, "structure_relaxed_by_dft": {"cubic_cell_side_angstrom": 10.741, "positions_angstrom": {"Mg": [[0.916, 9.752, 6.55], [3.153, 1.322, 4.687]], "N": [[8.595, 2.513, 6.366], [3.861, 8.603, 10.481], [7.412, 6.299, 4.396], [8.469, 4.63, 8.158], [6.96, 4.779, 10.47], [8.029, 2.543, 1.273], [10.408, 8.839, 8.013], [9.392, 9.396, 10.511], [1.359, 4.829, 2.284], [9.533, 0.767, 8.428], [4.916, 4.876, 3.76], [1.897, 4.895, 10.254], [1.831, 2.491, 0.897], [6.834, 4.211, 5.937], [5.132, 0.093, 7.368], [5.497, 2.229, 2.61], [9.238, 4.75, 1.702], [9.998, 6.493, 3.329], [10.53, 9.097, 2.379], [7.038, 0.218, 2.736], [4.859, 6.1, 5.929], [10.49, 2.116, 2.829], [8.334, 3.734, 3.775], [2.563, 9.756, 8.04], [10.368, 0.548, 5.697], [8.407, 7.142, 9.292], [2.865, 2.973, 3.341], [2.396, 6.913, 8.907], [0.201, 6.901, 0.584], [1.471, 0.649, 3.631], [0.472, 3.039, 8.161], [0.772, 3.245, 4.987], [3.925, 7.718, 4.009], [2.94, 1.799, 8.97], [6.256, 1.788, 5.103], [6.651, 8.224, 6.421], [4.46, 10.622, 4.066], [2.7, 1.509, 6.569], [2.574, 9.278, 2.349], [10.673, 5.959, 8.618], [4.11, 4.137, 1.151], [7.565, 0.096, 6.689], [6.872, 8.565, 0.563], [9.651, 3.394, 10.038]], "O": [[6.448, 2.47, 7.894], [2.399, 5.481, 4.72], [4.493, 5.072, 9.46], [0.763, 8.821, 4.574], [6.283, 6.073, 8.095], [3.045, 0.273, 0.407], [4.639, 8.029, 8.008], [5.228, 6.484, 0.86], [8.805, 8.594, 4.577], [5.121, 9.089, 1.979], [1.23, 9.194, 0.045], [9.074, 6.968, 6.562], [7.074, 9.43, 8.876], [6.267, 0.513, 0.419], [2.765, 4.27, 7.655], [0.574, 0.849, 10.052]], "Si": [[8.348, 3.905, 0.308], [9.683, 7.288, 8.055], [10.607, 8.617, 0.747], [5.531, 7.087, 7.075], [4.015, 9.168, 3.348], [8.589, 5.445, 3.478], [6.53, 9.687, 7.364], [6.039, 5.294, 4.99], [7.923, 8.619, 9.975], [10.132, 4.347, 8.599], [10.137, 8.169, 3.773], [5.205, 8.043, 0.611], [6.51, 9.976, 1.46], [3.255, 8.398, 8.785], [1.739, 4.182, 4.015], [7.501, 5.723, 9.051], [7.554, 2.951, 5.066], [4.435, 3.565, 2.756], [6.702, 1.581, 1.612], [2.343, 4.15, 0.966], [3.427, 0.477, 7.762], [2.158, 2.72, 7.664], [6.262, 1.239, 6.779], [1.478, 2.018, 2.501], [7.553, 3.538, 7.296], [10.37, 2.008, 9.253], [7.946, 7.566, 5.512], [9.073, 0.897, 6.723], [3.853, 6.197, 4.52], [2.717, 9.469, 0.68], [2.191, 1.395, 10.395], [5.764, 0.861, 3.768], [10.726, 5.772, 1.896], [1.197, 9.754, 3.2], [9.182, 3.062, 2.457], [5.216, 5.013, 0.16], [1.045, 6.339, 9.871], [0.213, 1.701, 4.615], [10.139, 10.074, 9.11], [2.989, 5.249, 8.927]]}}, "run_times": ["melt and quench on the learned potential PET-MAD-S 1.6 (with VASP's single points, to correct its pressure), 6 runs (99 to 102 atoms): 6,248 to 6,524 s each on 4 vCPUs (AMD EPYC).", "r²SCAN+rVV10 relaxation in VASP, 6 runs (99 to 102 atoms): 170 to 703 s each on 16 vCPUs (AMD EPYC, Intel Xeon).", "r²SCAN response to a field in VASP, 4 runs (99 to 102 atoms): 433 to 701 s each on 16 vCPUs (AMD EPYC, Intel Xeon).", "r²SCAN+rVV10 force constants in VASP, 4 runs (99 to 102 atoms): 427 to 550 s each on 16 vCPUs (AMD EPYC).", "r²SCAN+rVV10 elastic constants in VASP, 6 runs (99 to 102 atoms): 523 to 985 s each on 16 vCPUs (AMD EPYC, Intel Xeon).", "HSE06 levels in VASP, 4 runs (99 to 102 atoms): 69 to 113 s each on 16 vCPUs (AMD EPYC).", "r²SCAN optical spectrum in VASP, 4 runs (99 to 102 atoms): 324 to 597 s each on 16 vCPUs (AMD EPYC, Intel Xeon)."]}